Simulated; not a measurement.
{"formula": "Ba4Bi3FeO12", "space_group": "Im-3m", "property": "relaxed structure and formation energy", "method": {"name": "r²SCAN+U (U = 2.5 eV on Fe)", "program": "dft", "known_error": "On oxides and halides with a U in our tests, it missed measured formation enthalpies by 0.03 eV per atom and volumes by 1% on average. Its competing phases and elements may have used any of our builds. Put on one zero, their energies agreed within 0.13 meV per atom in nine of ten, but about one magnetic run in fifty ended in another state."}, "notes": ["A learned potential took the relaxation's first steps, and DFT finished it. No distortion of lower symmetry was looked for, except any that an order of spins or orbitals brings, so the crystal may be unstable against one.", "The values with spin–orbit coupling rest on a further run, with no atom moved and the spins started along c. All the others leave it out. In our tests on four compounds of Pb, formation energies lay 0.12 eV per atom below measured enthalpies on average without the coupling, and 0.03 below with it.", "The hull is built from a list of measured and predicted phases of these elements, in the same method. Most of those were relaxed by a learned potential and then loosely by DFT, which in a few left the potential's cell as it was.", "The energies of the metals with a U, and of O₂, F₂ and Cl₂, each have a shift that is fitted to measured formation enthalpies.", "The states at the Fermi level are averaged over about 0.1 eV.", "A label such as O1 counts that element's sites, in the structure's order.", "The formation energy is relative to bcc Ba, rhombohedral Bi, Fe's fitted energy and O₂'s fitted energy.", "Our list of phases has no other structure of this formula, so none was compared.", "r²SCAN+U can choose the wrong magnetic order, or give one to a crystal that really has none."], "caution": "Some of these results are doubtful; see the notes after them.", "structure": {"cell": {"a": 8.511}, "sites": [["Ba", "8c", 0.25, 0.25, 0.25], ["Bi", "6b", 0, 0.5, 0.5], ["Fe", "2a", 0, 0, 0], ["O", "12d", 0.25, 0, 0.5], ["O", "12e", 0.2424, 0, 0]], "relaxed_in": "r²SCAN+U (U = 2.5 eV on Fe)", "before_relaxation": {"source": "a calculated one from the Alexandria database", "space_group": "Im-3m", "cell": {"a": 8.627}, "sites": [["Ba", "8c", 0.25, 0.25, 0.25], ["Bi", "6b", 0, 0.5, 0.5], ["Fe", "2a", 0, 0, 0], ["O", "12d", 0.25, 0, 0.5], ["O", "12e", 0.2423, 0, 0]]}}, "values": {"formation_energy_eV_per_atom": -2.099, "energy_above_hull_meV_per_atom": 31, "band_gap_eV": 0.0, "states_at_fermi_level_per_eV_per_atom": 0.11, "unenhanced_sommerfeld_coefficient_mJ_per_K2_per_mol_of_atoms": 0.26, "density_g_per_cm3": 7.67, "volume_Å3_per_atom": 15.41, "magnetic_order": "ferromagnetic", "kind_of_order_is_decided_in_this_method": true, "net_moment_μB_per_formula_unit": 4.2, "formation_energy_with_spin_orbit_eV_per_atom": -2.027, "band_gap_with_spin_orbit_eV": 0.0, "states_at_fermi_level_with_spin_orbit_per_eV_per_atom": 0.06, "dimensions_of_bonding": 3, "is_polar": false, "nearest_neighbours_Å": {"Fe–O": 2.06, "Bi–O": 2.13, "Ba–O": 3.01}, "neighbours": {"Ba": "12 O at 3.01 Å [BaO₁₂ cuboctahedron]", "Bi": "6 O (4 at 2.13 and 2 at 2.19 Å) [BiO₆ octahedron]", "Fe": "6 O at 2.06 Å [FeO₆ octahedron]", "O1": "2 Bi at 2.13 Å (180° apart) and 4 Ba at 3.01 Å", "O2": "1 Fe at 2.06 Å, 1 Bi at 2.19 Å (Fe–O–Bi 180°) and 4 Ba at 3.01 Å"}, "shortest_distances_of_other_pairs_Å": {"Ba–Bi": 3.69, "Ba–Fe": 3.69}, "lowest_mixture_of_other_formulas": [{"formula": "BaBiO3", "space_group": "C2/m", "share_of_atoms": 0.5, "formation_energy_eV_per_atom": -2.083, "structure_is_from": "the Materials Project"}, {"formula": "Ba2BiFeO6", "space_group": "Fm-3m", "share_of_atoms": 0.5, "formation_energy_eV_per_atom": -2.178, "structure_is_from": "Alexandria"}], "energy_above_that_mixture_meV_per_atom": 31}, "notes_on_the_results": {"notes": ["Through its 12 O, Ba shares faces with 6 Ba, 6 Bi and 2 Fe, and corners with 12 Ba. Through its 6 O, Bi shares faces with 8 Ba, and corners with 4 Bi (Bi–O–Bi 180°) and 2 Fe. Through its 6 O, Fe shares faces with 8 Ba, and corners with 6 Bi.", "Occupations of the d shells' natural orbitals, out of 1 for each spin, with U = 2.5 eV on Fe: Fe, majority 1.00 × 3, 0.97 × 2 and minority 0.28 × 2, 0.10 × 3.", "The electrons with a U may settle in several states, and this is the lowest that a search found in this cell.", "The crystal comes out as a metal with its U, which suits insulators: a U favours moments, and an order of charges or orbitals that would open a gap can be missed."]}, "run_times": {"relaxation_and_ground_state": ["The learned potential PET-OMat, first guess at the structure, which DFT may not use (20 atoms): 7 s on 4 vCPUs (Intel Xeon).", "r²SCAN+U single point, 6 runs (20 atoms, spin-polarised): from 7 s (3×3×3 k-mesh, light settings) to 18 s (32 k-points) on 4 vCPUs (AMD EPYC), summing to 74 s.", "r²SCAN+U single point, 7 runs (spin-polarised): from 11 s (40 atoms, 32 k-points, light settings) to 1.8 min (80 atoms, 64 k-points) on 16 vCPUs (AMD EPYC), summing to 4.0 min.", "r²SCAN+U search for the lowest filling of the orbitals, 2 runs (20 atoms, 2×2×2 k-mesh, spin-polarised, light settings): 10 to 11 s each on 4 vCPUs (AMD EPYC).", "r²SCAN+U relaxation, 3 runs (spin-polarised): from 13 s (20 atoms, 5×5×5 k-mesh, 5 steps) to 3.4 min (80 atoms, 30 k-points, 8 steps) on 16 vCPUs (AMD EPYC), summing to 4.5 min.", "r²SCAN+U single point (20 atoms, 4×4×4 k-mesh, light settings): 11 s on 4 vCPUs (AMD EPYC).", "r²SCAN+U single point with band energies (20 atoms, 256 k-points, bands at 47 k-points, spin-polarised): 13 s on 16 vCPUs (AMD EPYC).", "r²SCAN+U single point with density of states (20 atoms, 4×4×4 k-mesh, 8×8×8 k-mesh for the density of states, spin-polarised): 17 s on 16 vCPUs (AMD EPYC).", "r²SCAN+U+SOC single point with density of states (20 atoms, 4×4×4 k-mesh, 8×8×8 k-mesh for the density of states): 47 s on 16 vCPUs (AMD EPYC).", "Together these used 2.7 vCPU-hours."]}}